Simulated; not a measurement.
{"material": "amorphous SiO₂/largely crystalline HfO₂ with an oxide layer of 75% Dy and 25% Ge", "family": "dipole layers between amorphous silica and largely crystalline hafnia", "design": {"dopant": "Ge", "codopant": "Dy", "share": 75}, "added_cations_1e14_per_cm2": {"Dy": 5.44, "Ge": 1.81}, "method": "Learned potentials made this structure. NEP89 quenched the two films, and PET-MAD relaxed them, and then, with every mass set to 25 u, melted the middle of the stack at 5000 K, held it at 3200 K for 4.5 ps, cooled it to 1400 K in 9 ps and then to 100 K, and relaxed it. r²SCAN in our DFT code at 500 eV (PAW, Γ point, dipole correction) then relaxed it for up to 12 steps, towards 0.12 eV/Å. Atoms tagged 0 stayed where the potentials put them, and those tagged 2 moved as one body. The undoped stacks' and crystalline oxides' values were calculated beforehand in our DFT code, with the same PAW files. A threshold shift is the vacuum step of a blank, which is the same stack with a layer of HfO₂, less this stack's. The learned potential is poor for open 4f shells, so it melted Y in place of Dy, and only the DFT relaxation tells the two apart. There Dy is trivalent, with its 4f electrons held in the core, so their levels are left out of the gap.", "check_against_measurements": "This method missed its check: for six elements, differences between mean shifts were 0.32 V off, where 0.25 was allowed and predicting no change gives 0.44. That supports a large change's direction, and not its size. The other quantities are unchecked. Measured with Dy alone, in other stacks: about −0.25 V from a 1 nm cap, of which an unknown share reached the interface (Van Elshocht et al., Journal of Vacuum Science and Technology B 27, 209, 2009). No measured shift was compared for Ge.", "limits": "There is no silicon channel, gate metal or fixed charge, and the layer was put at the interface by hand. The potentials have no explicit long-range electrostatics. PET-MAD's energies favour large dipoles more than r²SCAN's do, so it probably exaggerates differences between layers. The slab's free faces can set its gap. The melt's height is fixed by an assumed volume for each oxide, which the added thickness mostly repeats.", "note": "This is one small glass. Its step scatters from glass to glass by 0.6 to 1.2 V, depending on the layer, so only the mean of many is a prediction. A state's shares are as our DFT code divides it among the atoms, and another division would give other shares.", "caution": "Some of these results are doubtful; see the notes after them.", "zero_of_the_shifts": "The blank only adds HfO₂ to HfO₂, which should shift nothing, yet its vacuum step lies 0.26 ± 0.05 V from that of the stack with no layer, for an unknown cause. So the zero of these shifts is unsure by about that much, and those from the blank were mostly more negative than the measured ones.", "threshold_shift_of_all_cells_V": {"mean": -0.312, "standard_error": 0.073, "cells": 125, "mean_from_the_stack_with_no_layer": -0.043}, "r2SCAN": {"vacuum_step_hafnia_less_silica_eV": -1.252, "slab_gap_eV": 4.354, "highest_filled_state_shares": {"O": 0.95, "Si": 0.02, "Hf": 0.02, "Ge": 0.0, "Dy": 0.01}, "lowest_empty_state_shares": {"O": 0.39, "Si": 0.0, "Hf": 0.61, "Ge": 0.0, "Dy": 0.0}, "threshold_shift_V": 0.484, "largest_force_left_eV_per_angstrom": 0.089, "dopants": {"Dy": {"effective_coordination_number": 5.36, "oxygen_bond_angstrom": 2.252, "share_of_its_oxygens_on_Si": 0.52, "share_of_its_oxygens_on_Hf": 0.44}, "Ge": {"effective_coordination_number": 3.97, "oxygen_bond_angstrom": 1.744, "share_of_its_oxygens_on_Si": 0.5, "share_of_its_oxygens_on_Hf": 0.38}}, "Si_O_Si_bridges": 41, "oxygens_on_one_Si": 14, "O_O_bonds": 0}, "structure_from_the_learned_potentials": {"cell_angstrom": [10.5, 10.5, 29.0], "elements": "O Si Si O O Si Si O O Si O O O O O O Si Si O O O O O Si O O O O O Si O O Si Si Si O O O O O Si O Si O O Si O Si O O O O O O Si Si Si O Si O Si O O O O O Si Si Si O O O O O Hf O O O O O Hf O Hf O Hf O O O O Hf O O O O O Hf O Hf Hf O Hf O O Hf Hf O O O O Hf O O Hf O O Hf Hf O Hf Hf O Hf Hf O O O Hf O O O O Hf O Hf O O Hf Hf O O O O O O O O Ge Dy Ge O Dy O O Dy O Dy O Dy O Dy O O O O O", "tags": "100010010110110111110011000011111010011100101100100110011100101100100111222212212121221211222221122221211212112212211212111111212112211222111111111111111111111111111", "positions_angstrom": [[0.364, 2.451, 10.589], [0.858, 0.258, 6.492], [0.683, 7.931, 6.144], [0.767, 7.976, 7.774], [8.337, 8.322, 15.811], [5.648, 7.048, 6.398], [1.409, 3.101, 6.557], [2.109, 8.156, 12.731], [6.904, 7.275, 5.346], [5.266, 0.247, 13.305], [1.809, 2.012, 15.265], [8.52, 2.298, 8.019], [4.198, 9.663, 14.04], [5.37, 0.175, 11.664], [2.857, 6.079, 7.864], [10.295, 8.844, 11.997], [3.792, 5.178, 13.527], [4.396, 2.92, 10.214], [8.073, 8.413, 10.849], [1.756, 8.975, 10.217], [10.346, 3.455, 6.299], [1.143, 9.414, 5.61], [4.562, 1.651, 13.717], [9.281, 9.509, 10.877], [4.306, 6.373, 5.742], [8.108, 4.556, 6.798], [7.948, 8.412, 7.431], [8.141, 2.042, 5.546], [7.125, 1.24, 9.855], [7.727, 2.644, 9.426], [8.318, 6.132, 9.102], [4.833, 8.099, 12.034], [4.804, 6.802, 11.11], [8.178, 8.204, 5.81], [5.739, 0.474, 10.128], [1.36, 10.481, 8.015], [1.685, 6.778, 5.616], [2.828, 2.633, 10.717], [6.017, 9.565, 9.336], [1.68, 0.277, 12.255], [8.206, 0.493, 6.1], [6.148, 6.028, 7.547], [9.01, 2.673, 14.599], [6.993, 0.261, 7.195], [1.667, 4.802, 9.892], [1.422, 9.286, 11.814], [1.627, 2.932, 8.144], [8.802, 3.104, 6.623], [9.894, 9.513, 9.401], [5.395, 8.51, 7.128], [6.852, 3.969, 9.049], [8.474, 3.066, 10.853], [3.585, 6.746, 10.087], [9.749, 0.4, 6.614], [2.838, 5.842, 6.27], [1.57, 3.169, 9.783], [7.855, 6.79, 10.536], [5.502, 3.159, 11.318], [6.639, 9.308, 7.863], [1.596, 1.596, 5.924], [9.596, 2.077, 11.549], [2.412, 4.269, 5.984], [6.245, 6.545, 10.459], [4.664, 1.488, 9.438], [9.667, 7.594, 5.621], [8.064, 9.692, 5.105], [3.054, 5.442, 9.302], [0.899, 9.18, 8.865], [7.376, 5.182, 8.115], [8.394, 6.052, 11.856], [9.844, 2.397, 13.129], [4.139, 4.227, 9.248], [4.632, 6.46, 22.084], [4.302, 8.209, 23.895], [3.154, 9.96, 23.469], [7.111, 4.71, 23.848], [0.544, 6.881, 17.911], [9.556, 8.213, 23.892], [7.154, 9.963, 21.889], [1.05, 2.665, 17.889], [0.49, 1.21, 22.362], [1.149, 4.721, 20.091], [5.747, 4.709, 22.37], [0.686, 8.175, 20.303], [3.157, 2.959, 23.466], [1.859, 4.715, 23.845], [6.279, 2.931, 18.241], [7.16, 6.454, 21.887], [7.508, 3.095, 14.11], [7.244, 10.02, 19.676], [4.63, 2.96, 22.076], [4.628, 9.963, 22.084], [9.881, 6.463, 22.079], [1.858, 1.21, 23.835], [9.555, 4.715, 23.895], [1.607, 9.928, 19.647], [0.696, 1.224, 20.257], [8.41, 6.46, 23.472], [5.745, 1.212, 22.373], [9.553, 1.206, 23.89], [8.408, 2.961, 23.477], [5.55, 8.018, 16.609], [1.904, 2.964, 21.882], [1.92, 2.833, 19.756], [4.935, 4.61, 18.377], [7.16, 2.96, 21.89], [0.334, 9.78, 18.033], [9.88, 2.964, 22.086], [8.449, 8.092, 19.419], [9.402, 8.254, 17.633], [9.874, 9.96, 22.074], [7.114, 8.21, 23.84], [10.463, 5.518, 16.274], [1.904, 9.957, 21.881], [1.909, 6.46, 21.882], [7.44, 2.988, 19.865], [7.578, 6.273, 19.854], [4.299, 1.214, 23.894], [6.866, 6.481, 16.219], [3.157, 6.459, 23.47], [3.822, 3.234, 19.469], [4.763, 1.429, 18.438], [1.745, 6.606, 19.508], [6.018, 4.696, 20.249], [5.827, 4.827, 16.532], [6.21, 6.388, 18.416], [0.495, 4.714, 22.368], [3.613, 6.129, 18.738], [1.861, 8.212, 23.839], [8.644, 6.235, 17.251], [2.984, 8.497, 19.182], [8.408, 9.959, 23.471], [7.111, 1.214, 23.849], [4.838, 7.978, 18.58], [5.99, 8.194, 20.265], [4.301, 4.706, 23.889], [0.494, 8.214, 22.364], [5.743, 8.211, 22.37], [5.58, 9.928, 18.506], [5.979, 1.22, 20.232], [8.597, 4.598, 19.705], [8.18, 10.007, 17.795], [7.236, 6.231, 14.294], [5.023, 4.334, 14.105], [9.105, 0.53, 11.398], [1.815, 4.82, 16.414], [2.149, 3.125, 16.51], [2.438, 2.107, 13.207], [3.709, 8.142, 13.397], [9.687, 3.924, 15.378], [8.903, 7.469, 13.684], [6.679, 10.452, 13.995], [3.861, 3.089, 17.011], [9.784, 1.18, 17.68], [5.344, 1.002, 16.575], [6.69, 9.892, 16.088], [3.711, 6.647, 14.292], [6.708, 4.503, 12.605], [2.499, 4.301, 13.325], [5.671, 2.83, 15.465], [10.459, 6.765, 14.853], [8.905, 1.464, 15.685], [4.572, 5.54, 12.091], [8.485, 1.326, 19.508], [2.94, 0.843, 19.029]]}, "structure_after_r2SCAN": {"cell_angstrom": [10.5, 10.5, 29.0], "elements": "O Si Si O O Si Si O O Si O O O O O O Si Si O O O O O Si O O O O O Si O O Si Si Si O O O O O Si O Si O O Si O Si O O O O O O Si Si Si O Si O Si O O O O O Si Si Si O O O O O Hf O O O O O Hf O Hf O Hf O O O O Hf O O O O O Hf O Hf Hf O Hf O O Hf Hf O O O O Hf O O Hf O O Hf Hf O Hf Hf O Hf Hf O O O Hf O O O O Hf O Hf O O Hf Hf O O O O O O O O Ge Dy Ge O Dy O O Dy O Dy O Dy O Dy O O O O O", "tags": "100010010110110111110011000011111010011100101100100110011100101100100111222212212121221211222221122221211212112212211212111111212112211222111111111111111111111111111", "positions_angstrom": [[0.361, 2.351, 10.482], [0.858, 0.258, 6.492], [0.683, 7.931, 6.144], [0.767, 7.976, 7.774], [8.855, 7.978, 15.535], [5.648, 7.048, 6.398], [1.409, 3.101, 6.557], [2.11, 8.065, 12.741], [6.904, 7.275, 5.346], [5.341, 0.04, 13.215], [2.011, 1.701, 15.078], [8.52, 2.298, 8.019], [4.224, 9.537, 13.98], [5.239, 0.125, 11.57], [2.857, 6.079, 7.864], [10.341, 8.766, 11.961], [4.03, 5.028, 13.411], [4.4, 2.861, 10.119], [8.112, 8.388, 10.794], [1.782, 8.875, 10.18], [10.346, 3.455, 6.299], [1.143, 9.414, 5.61], [4.763, 1.482, 13.696], [9.302, 9.474, 10.89], [4.306, 6.373, 5.742], [8.108, 4.556, 6.798], [7.948, 8.412, 7.431], [8.141, 2.042, 5.546], [7.127, 1.229, 9.866], [7.729, 2.632, 9.426], [8.377, 6.126, 9.013], [4.822, 8.052, 11.96], [4.891, 6.757, 11.039], [8.178, 8.204, 5.81], [5.727, 0.458, 10.08], [1.36, 10.481, 8.015], [1.685, 6.778, 5.616], [2.842, 2.54, 10.629], [6.044, 9.544, 9.335], [1.74, 0.188, 12.164], [8.206, 0.493, 6.1], [6.148, 6.028, 7.547], [9.215, 2.315, 14.515], [6.993, 0.261, 7.195], [1.656, 4.75, 9.906], [1.472, 9.192, 11.772], [1.627, 2.932, 8.144], [8.802, 3.104, 6.623], [9.92, 9.546, 9.42], [5.395, 8.51, 7.128], [6.852, 3.969, 9.049], [8.501, 3.014, 10.874], [3.56, 6.619, 10.173], [9.749, 0.4, 6.614], [2.838, 5.842, 6.27], [1.574, 3.121, 9.76], [7.863, 6.802, 10.416], [5.488, 3.058, 11.245], [6.639, 9.308, 7.863], [1.596, 1.596, 5.924], [9.662, 2.002, 11.513], [2.412, 4.269, 5.984], [6.256, 6.687, 10.219], [4.691, 1.457, 9.309], [9.667, 7.594, 5.621], [8.064, 9.692, 5.105], [3.033, 5.391, 9.288], [0.899, 9.18, 8.865], [7.376, 5.182, 8.115], [8.388, 5.958, 11.668], [10.075, 2.3, 13.06], [4.119, 4.179, 9.183], [5.206, 6.102, 21.799], [4.876, 7.852, 23.61], [3.727, 9.602, 23.184], [7.684, 4.352, 23.564], [0.991, 6.518, 17.636], [10.129, 7.855, 23.608], [7.727, 9.606, 21.605], [1.466, 2.312, 17.698], [1.063, 0.852, 22.078], [1.668, 4.371, 19.812], [6.32, 4.351, 22.086], [1.201, 7.833, 20.008], [3.73, 2.602, 23.182], [2.432, 4.358, 23.56], [6.742, 2.609, 17.945], [7.733, 6.096, 21.603], [7.778, 2.884, 14.009], [7.772, 9.676, 19.397], [5.203, 2.602, 21.791], [5.202, 9.605, 21.8], [10.454, 6.106, 21.795], [2.431, 0.852, 23.55], [10.128, 4.358, 23.611], [2.091, 9.593, 19.342], [1.226, 0.863, 20.006], [8.983, 6.102, 23.188], [6.318, 0.854, 22.089], [10.126, 0.848, 23.606], [8.981, 2.603, 23.193], [6.049, 7.765, 16.353], [2.478, 2.606, 21.598], [2.44, 2.465, 19.502], [5.404, 4.295, 18.189], [7.733, 2.603, 21.606], [0.821, 9.484, 17.721], [10.454, 2.606, 21.802], [8.975, 7.787, 19.197], [9.897, 7.945, 17.398], [10.448, 9.602, 21.789], [7.687, 7.852, 23.556], [10.786, 5.05, 16.181], [2.478, 9.599, 21.597], [2.482, 6.102, 21.598], [7.949, 2.643, 19.557], [8.109, 5.937, 19.538], [4.872, 0.857, 23.61], [7.278, 6.19, 16.04], [3.73, 6.101, 23.186], [4.35, 2.876, 19.258], [5.265, 1.077, 18.2], [2.236, 6.257, 19.222], [6.563, 4.359, 19.972], [6.212, 4.556, 16.336], [6.655, 6.086, 18.186], [1.069, 4.356, 22.083], [4.08, 5.799, 18.468], [2.434, 7.854, 23.555], [9.038, 5.948, 17.13], [3.468, 8.168, 18.876], [8.981, 9.602, 23.186], [7.684, 0.856, 23.565], [5.327, 7.687, 18.316], [6.508, 7.866, 19.988], [4.874, 4.348, 23.605], [1.067, 7.856, 22.08], [6.316, 7.854, 22.086], [6.099, 9.609, 18.263], [6.534, 0.892, 19.958], [9.11, 4.249, 19.382], [8.683, 9.652, 17.521], [7.605, 5.887, 14.132], [5.238, 4.172, 14.011], [9.108, 0.479, 11.431], [2.168, 4.458, 16.183], [2.52, 2.771, 16.309], [2.698, 1.951, 13.05], [3.743, 8.008, 13.349], [9.915, 3.284, 15.636], [9.307, 7.08, 13.502], [6.801, 10.124, 13.7], [4.221, 2.74, 16.796], [10.227, 0.877, 17.271], [5.803, 0.672, 16.332], [7.231, 9.664, 15.766], [3.818, 6.485, 14.186], [6.913, 4.315, 12.5], [2.761, 4.145, 13.098], [5.958, 2.582, 15.3], [10.711, 6.019, 14.58], [9.053, 0.913, 15.338], [4.914, 5.5, 12.052], [9.018, 1.02, 19.142], [3.429, 0.51, 18.748]]}, "notes_on_the_results": {"known_limit": "Where our DFT code holds a lanthanide's 4f shell in the core, it uses pslibrary's PAW files with an added f projector. That projector was set by agreement with VASP, so a repeat in VASP isn't wholly independent. "}, "run_times": ["melt and quench of 2 cells with the learned potential PET-MAD, 64 runs (165 atoms): 2,456 to 5,057 s each on 4 vCPUs (AMD EPYC, Intel Xeon).", "r²SCAN relaxation in our DFT code, 128 runs (165 atoms): 150 to 1,393 s each on 16 vCPUs (AMD EPYC, Intel Xeon).", "HSE06 single point in our DFT code, 3 runs (165 atoms): 461 to 1,679 s each on 16 vCPUs (AMD EPYC, Intel Xeon)."]}